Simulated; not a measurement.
{"formula": "Cu4SbP10", "space_group": "R3m", "property": "Bader charges", "method": {"name": "r²SCAN, with Bader's analysis of the density", "program": "our DFT code", "known_error": "In our tests on over 100 crystals, our DFT code's and VASP's mean charges of an element differed by 0.01 e in the median, and by about 0.3 e at most, in perchlorates, where our DFT code's match a calculation with all the electrons."}, "notes": ["Sites are numbered by element in the order of the structure's list, and are given only where an element's atoms differ by 0.05 e or more.", "A Bader charge is not an oxidation state: in a salt it's usually smaller, and in an alloy it also counts how the atoms share the space.", "Our own script averages the atoms' charges, and gives any maximum of the density on a bond between two like atoms of a non-metal or metalloid to those atoms.", "Electrons between the atoms, as in an electride, count as an atom's unless the density has a maximum there.", "The values leave out spin–orbit coupling."], "structure": {"cell": {"a": 7.277, "c": 17.674}, "sites": [["Cu", "3a", 0, 0, 0], ["Cu", "9b", 0.1668, 0.8332, 0.4627], ["Sb", "3a", 0, 0, 0.564], ["P", "3a", 0, 0, 0.1271], ["P", "9b", 0.1618, 0.8382, 0.3354], ["P", "9b", 0.1692, 0.8308, 0.9584], ["P", "9b", 0.1703, 0.8297, 0.835]], "relaxed_in": "r²SCAN", "starting_structure": "a calculated one, made by putting other elements into a structure from the Materials Project or the Crystallography Open Database and relaxing it with the learned potential PET-OMat"}, "values": {"mean_charges_e": {"Cu": 0.23, "Sb": 0.43, "P": -0.14}, "charges_of_unlike_sites_e": {"Cu1": 0.28, "Cu2": 0.22, "P1": -0.1, "P2": -0.17, "P3": -0.1, "P4": -0.15}, "mean_basin_volumes_Å3": {"Cu": 14.9, "Sb": 25.2, "P": 18.5}}, "ground_state": {"method": "r²SCAN", "program": "our DFT code", "energy_above_hull_meV_per_atom": 25, "magnetic_order": "none"}, "run_times": {"this_property": ["Our DFT code, r²SCAN single point with Bader charges (15 atoms, 7×7×7 k-mesh): 38 s on 4 vCPUs (AMD EPYC)."]}}